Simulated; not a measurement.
{"formula": "Ca2Hf7O16", "space_group": "R-3", "property": "band gap", "method": {"name": "HSE06, without phonons or spin–orbit coupling, but for the values that name the coupling", "program": "dft"}, "notes": ["The change that spin–orbit coupling makes to the gap is from HSE06 made self-consistent with it.", "Coordinates of k are in the reciprocal axes of the conventional cell."], "structure": {"cell": {"a": 6.327, "c": 26.355}, "sites": [["Ca", "6c", 0, 0, 0.3333], ["Hf", "3a", 0, 0, 0], ["Hf", "18f", 0.0016, 0.3725, 0.8859], ["O", "6c", 0, 0, 0.238], ["O", "6c", 0, 0, 0.4263], ["O", "18f", 0.0077, 0.2882, 0.9596], ["O", "18f", 0.0135, 0.2877, 0.1361]], "relaxed_in": "r²SCAN", "starting_structure": "a calculated one from the Materials Project"}, "values": {"band_gap_eV": 5.97, "gap_type": "indirect, but nearly direct", "valence_top_at": "zone-boundary point k = (0, 0, 1.5)", "conduction_bottom_at": "Γ", "least_direct_gap_eV": 6.0, "least_direct_gap_at": "Γ", "band_gap_with_spin_orbit_eV": 5.97, "least_direct_gap_with_spin_orbit_eV": 6.0}, "ground_state": {"method": "r²SCAN", "program": "dft", "energy_above_hull_meV_per_atom": 3, "band_gap_eV": 4.91, "band_gap_with_spin_orbit_eV": 4.9, "magnetic_order": "none"}, "notes_on_the_results": {"on_the_method": {"known_error": "In our tests on crystals other than halides to which it gave 4 to 6 eV, HSE06 missed 14 measured band gaps by 0.4 eV on average, nearly always too narrow, and 28 edges of absorption by as much, either way."}}, "run_times": {"this_property": ["HSE06 single point with band energies, 2 runs (25 atoms, bands at 2 k-points): 41 s (16 k-points) and 58 s (25 k-points) on 16 vCPUs (AMD EPYC).", "HSE06+SOC single point with band energies (25 atoms, 16 k-points, bands at 2 k-points): 2.9 min on 32 vCPUs (AMD EPYC).", "Together these used 2.0 vCPU-hours."]}}